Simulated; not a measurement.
{"formula": "Y2Au2GeSi", "space_group": "P-6m2", "property": "orbital make-up of the electronic states", "method": {"name": "r²SCAN, with Löwdin's projections of the states", "program": "our DFT code", "known_error": "In our tests on 61 crystals, our DFT code and VASP agreed within 0.05 eV on a centre and 1 point on a share nine times in ten, but another choice of orbitals often changes a share by 10 to 60% of itself, and typically moves a centre by 0.1 eV, or by 0.3 for an early metal's d and 0.7 for a metal's p."}, "notes": ["Our DFT code projects the states on free atoms' orbitals, made orthogonal by Löwdin's method, and our own script averages over energy, so counts and shares are approximate.", "A shell's centre is the mean energy of the middle 80% of its filled states, over all its element's atoms, and its marks are the means around their 10% and 90% points. Its count includes its share of the bonds, so a formally empty shell has one too.", "Energies are from the Fermi level, and states are counted down to −12 eV, or −17 for Y 4d, Ge 4s, Ge 4p and Si 3p. A shell may have gaps between its marks, so its centre is a mean and needn't be a level. Weight in a distant band can pull a mark far out, and the centre too.", "Densities of states are of both spins, and are converged to about 5%, except beside narrow peaks and in dips. Those at the Fermi level are averaged over about 0.1 eV, so beside a steep edge they take in its tail.", "The rest of the states lies in shells that aren't named, such as most elements' outer s, or in no orbital, as between the atoms. Most metals' empty p shells aren't projected on, so their neighbours' counts and shares take in part of that weight.", "The d shell of Y is wide enough to take in part of the neighbours' states, so its weight in the filled states and at the Fermi level can be too high.", "These states are calculated without spin–orbit coupling, which would split Au 5d."], "structure": {"cell": {"a": 4.31, "c": 7.833}, "sites": [["Y", "2g", 0, 0, 0.2484], ["Au", "1c", "1/3", "2/3", 0], ["Au", "1f", "2/3", "1/3", 0.5], ["Ge", "1d", "1/3", "2/3", 0.5], ["Si", "1e", "2/3", "1/3", 0]], "relaxed_in": "r²SCAN", "starting_structure": "a calculated one from the Open Quantum Materials Database"}, "values": {"filled_shells": {"Y 4d": {"electrons_per_atom": 2.0, "centre_eV": -2.93, "lower_mark_eV": -7.8, "upper_mark_eV": -0.6}, "Au 5d": {"electrons_per_atom": 9.5, "centre_eV": -5.67, "lower_mark_eV": -6.7, "upper_mark_eV": -4.2}, "Ge 4s": {"electrons_per_atom": 1.4, "centre_eV": -9.23, "lower_mark_eV": -10.7, "upper_mark_eV": -3.7}, "Ge 4p": {"electrons_per_atom": 3.4, "centre_eV": -3.06, "lower_mark_eV": -6.6, "upper_mark_eV": -0.8}, "Si 3p": {"electrons_per_atom": 3.4, "centre_eV": -3.03, "lower_mark_eV": -6.6, "upper_mark_eV": -0.8}}, "states_at_the_fermi_level_per_eV_per_atom": 0.38, "mean_states_per_eV_per_atom_in_ranges_from_the_fermi_level": {"−1.5 to 0 eV": 0.48, "−0.3 to 0 eV": 0.19, "0 to 0.3 eV": 0.49, "0 to 1.5 eV": 0.42}, "shares_at_the_fermi_level_percent": {"Y 4d": 66, "Ge 4p": 7, "Si 3p": 6, "Au 5d": 4, "the rest": 18}, "states_at_the_fermi_level_per_eV_per_atom_of_its_element": {"Y 4d": 0.74, "Au 5d": 0.045, "Ge 4s": 0.007, "Ge 4p": 0.15, "Si 3p": 0.13}}, "ground_state": {"method": "r²SCAN", "program": "our DFT code", "energy_above_hull_meV_per_atom": 18, "magnetic_order": "none"}, "notes_on_the_results": {"notes": ["Within 1.5 eV of the Fermi level the density of states, per eV and atom and averaged over about 0.1 eV, is highest (0.96) at −0.80 eV. It stays above half of that from −1.73 to −0.63 eV, which reaches beyond those 1.5 eV. Within 1.5 eV of the Fermi level it is lowest (0.11) at −0.25 eV."]}, "run_times": {"this_property": ["Our DFT code, r²SCAN single point with density of states (6 atoms, 500 k-points, 2,916-point k-mesh for the density of states): 33 s on 4 vCPUs (AMD EPYC)."]}}